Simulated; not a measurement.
{"formula": "Y2HfO5", "space_group": "Pnma", "property": "lattice thermal conductivity", "of": {"temperature_K": 300}, "method": {"name": "the phonons' Boltzmann equation with three-phonon, four-phonon and isotope scattering, and wave-like tunnelling between branches, on forces from r²SCAN", "program": "The DFT code, phono3py 4.13 and FourPhonon 1.3, with our own scripts for the force constants", "known_error": "In our tests near 300 K, some in PBEsol, crystals that were too anharmonic for this method or had imaginary modes came out at 0.3 to 4 times the measured value."}, "notes": ["The crystal is taken as perfectly ordered, and any mixing of its elements on one kind of site, as in a solid solution, would usually lower the conductivity, and greatly if their masses differ widely.", "An element's sites are numbered in the order in which the structure lists them.", "Wavevectors q are in the reciprocal axes of the conventional cell.", "The values leave out spin–orbit coupling.", "The remaining notes are on the crystal's structure and ground state.", "The gap in r²SCAN is typically 20 to 30% too narrow, by our tests."], "caution": "Some of these results are doubtful; see the notes after them.", "values": {"conductivity_W_per_m_K": null}, "structure": {"cell": {"a": 7.484, "b": 3.73, "c": 15.696}, "sites": [["Y", "4c", 0.0967, 0.25, 0.0887], ["Y", "4c", 0.1374, 0.25, 0.7406], ["Hf", "4c", 0.1266, 0.25, 0.4285], ["O", "4c", 0.3033, 0.25, 0.3309], ["O", "4c", 0.3591, 0.25, 0.5041], ["O", "4c", 0.4077, 0.25, 0.1545], ["O", "4c", 0.3986, 0.25, 0.6795], ["O", "4c", 0.4051, 0.25, 0.9688]], "relaxed_in": "r²SCAN", "starting_structure": "a calculated one from the Materials Project"}, "ground_state": {"method": "r²SCAN", "program": "dft", "energy_above_hull_meV_per_atom": 33, "magnetic_order": "none"}, "notes_on_the_results": {"notes": ["The conductivity isn't settled, since at 300 K the calculated widths of its phonons are on average 10.2% of their frequencies, and we trust this perturbation theory only up to 8%. The fitted force constants give no imaginary phonon.", "The solution itself came to 2.09 W/(m K), as a mean over directions. That and the figures below may be far off, and count as no values. In our tests, crystals that were too anharmonic mostly came out at 0.4 to 0.9 times their measured conductivities, but CuI at 4 times. The force constants were fitted to the forces in 46 randomly displaced supercells, with Born charges found by perturbation theory with r²SCAN.", "By direction, the solution came to 2.45 W/(m K) along a, 1.97 along b and 1.84 along c.", "The heat capacity is 2.41 MJ/(m³ K). In displacements as large as classical thermal motion's, the cubic forces are 15% of the harmonic ones. The strongest bonds set that figure, which says little of a loosely held atom. Over all the modes, most of which carry little heat, the phonons' widths are on average 10.2% of their frequencies. Four-phonon collisions make 12% of the scattering of those that carry the heat.", "Half of the heat is carried by phonons below 43 cm⁻¹, and nine tenths below 433, in a spectrum that reaches 853. Half is carried by free paths of over 32 nm, in modes that hold 0.22% of the heat capacity. Half is carried by phonons that are faster than 3.1 km/s, and half by those that live longer than 10 ps. These medians follow whichever modes still carry the heat, so more scattering can raise them.", "By frequency, in steps of 100 cm⁻¹ from zero, the shares of the heat are 71, 10, 5, 3, 3 and 4%, with 5% above 600. By branch, counted from the lowest at each wavevector, the first 6 carry 14, 41, 6, 3, 4 and 1%, and the other 90 together 31%.", "These are the 8 modes with the largest shares of the heat on this mesh of 165 wavevectors, each with its number of equivalent wavevectors, its frequency, speed and lifetime, and their joint share: branch 2 at q = (1/5, 0, 0), ×2, 31 cm⁻¹, 3.4 km/s, 72 ps, 14.6%; branch 2 at q = (1/5, 0, 1/3), ×4, 39 cm⁻¹, 3.3 km/s, 29 ps, 8.6%; branch 2 at q = (0, 0, 1/3), ×2, 25 cm⁻¹, 3.5 km/s, 39 ps, 6.6%; branch 2 at q = (0, 1/11, 0), ×2, 29 cm⁻¹, 3.6 km/s, 22 ps, 4.4%; branch 1 at q = (1/5, 0, 1/3), ×4, 37 cm⁻¹, 3.0 km/s, 16 ps, 4.1%; branch 3 at q = (0, 0, 1/3), ×2, 43 cm⁻¹, 4.5 km/s, 11 ps, 3.0%; branch 1 at q = (0, 0, 1/3), ×2, 23 cm⁻¹, 3.1 km/s, 21 ps, 2.8%; branch 2 at q = (0, 1/11, 1/3), ×4, 35 cm⁻¹, 2.9 km/s, 12 ps, 2.7%. The modes nearest Γ also stand for the longer waves that the mesh misses, so their shares, and those of the lowest frequencies, depend on the mesh.", "It would be 19% higher without four-phonon scattering, the same with one isotope of each element, and the same by relaxation times. Tunnelling between modes gives 35% of it, or 0.73 W/(m K), which is left out of the shares of the heat above. Our own correction for the longest sound waves, which phono3py's mesh samples poorly, gives 15% of the conductivity. In grains of 100 nm, whose walls scatter every phonon, it is 1.65 W/(m K), or 79% as much. That includes 0.73 W/(m K) of tunnelling, which was calculated again with the walls' scattering added to the modes' widths. Of the heat in those grains, tunnelling aside, half is carried below 65 cm⁻¹ and nine tenths below 537, and the lowest three branches carry 44%. With tunnelling, the conductivity within such a grain is 1.73 W/(m K) along a, 1.81 along b and 1.41 along c. Tunnelling isn't calculated again for the mean values without four-phonon scattering and with one isotope of each element, but is held at 0.73 W/(m K).", "By the fitted force constants, the lowest optical mode at Γ is 60 cm⁻¹, moving the atoms mostly along a, with 49% of its kinetic energy on Y (32% on Y2 and 17% on Y1), 26% on Hf and 25% on O; and the lowest mode of the waves that double the cell, at q = (0, 0, 1/2), is 34 cm⁻¹, moving the atoms mostly along a, with 41% of its kinetic energy on Y (21% on Y2 and 20% on Y1), 40% on Hf and 19% on O. Under 40 cm⁻¹ the fit can be off by tens of cm⁻¹, and can hide a weak instability. A mode can be low because its atoms are heavy, so these shares needn't show which atom is held most loosely.", "At 300 K its phonons are strongly damped. Heat then also shifts their frequencies, which is left out, and can change the value by a third or more.", "A separate calculation of its harmonic spectrum, by frozen waves, found no imaginary mode at its own wavevectors.", "The remaining notes are on the crystal's structure and ground state.", "Learned potentials relaxed some other structures of this formula and put them higher, and DFT didn't calculate them, so one may still be lower."]}, "run_times": {"this_property": ["Drawing of randomly displaced supercells: 3 s on 4 vCPUs (Intel Xeon).", "r²SCAN single point, 50 runs: from 13 s (96 atoms, 4 k-points) to 43 s (160 atoms, 4 k-points) on 16 vCPUs (AMD EPYC), summing to 18 min.", "r²SCAN DFPT permittivity and Born charges with their ground state (32 atoms, 24 k-points, further k-points of its own for the field's response): 29 s on 16 vCPUs (AMD EPYC).", "phono3py and FourPhonon, phonon Boltzmann transport with three-phonon scattering and randomly sampled four-phonon processes, after a fit of force constants to given forces (32 atoms, 165 three-phonon q-points): 7.7 min on 16 vCPUs (AMD EPYC).", "Together these used 6.9 vCPU-hours."]}}